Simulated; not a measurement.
{"formula": "SrMg2Bi2", "space_group": "I4/mmm", "property": "refractive index and optical absorption", "method": {"name": "r²SCAN+rVV10 by independent particles, moved to HSE06's gap, without excitons, local fields, phonons or spin–orbit coupling", "program": "dft", "known_error": "In our test on PbTe, whose gap spin–orbit coupling nearly closes, this method falsely made it a solar cell of 28% efficiency."}, "notes": ["If p, d or f levels of Bi form a band edge, spin–orbit coupling mixes them, which can shrink the spread between polarisations.", "The remaining notes are on the crystal's structure and ground state.", "The ground state's two gaps alone don't show whether spin–orbit coupling has inverted the bands.", "Without spin–orbit coupling, the gap in r²SCAN+rVV10 of a compound of Pb, Bi or Po can be far wider than the real one, as it is in PbTe and Bi₂Te₃.", "With spin–orbit coupling a gap in r²SCAN+rVV10 is usually too narrow, unless the bands are inverted, so it needn't be nearer the real one than the gap without."], "caution": "Some of these results are doubtful; see the notes after them.", "values": {"refractive_index_at_long_wavelengths": 3.79, "electronic_permittivity": 14.4, "refractive_index_at_589_nm": 4.62, "refractive_index_at_589_nm_by_polarisation": {"across c": 4.54, "along c": 5.17}, "birefringence_at_long_wavelengths": 0.75, "birefringence_at_589_nm": 0.633, "abbe_number": null, "onset_of_direct_absorption_at_1_per_μm_eV": 0.84, "onset_above_band_gap_eV": 0.39, "onset_of_direct_absorption_at_10_per_μm_eV": 1.72, "direct_absorption_at_589_nm_per_μm": 35, "efficiency_of_an_ideal_solar_cell_0.5_μm_thick_by_direct_absorption_percent": 9.6}, "structure": {"cell": {"a": 4.539, "c": 14.862}, "sites": [["Sr", "2a", 0, 0, 0], ["Mg", "4d", 0, 0.5, 0.25], ["Bi", "4e", 0, 0, 0.3759]], "relaxed_in": "r²SCAN+rVV10", "starting_structure": "a calculated one from the Open Quantum Materials Database"}, "ground_state": {"method": "r²SCAN+rVV10", "program": "dft", "energy_above_hull_meV_per_atom": 95, "magnetic_order": "none"}, "notes_on_the_results": {"notes": ["Spin–orbit coupling takes much of HSE06's gap, so this spectrum, which lacks it, may be far from the real one.", "Every transition is moved down by 0.08 eV, which makes the least direct gap 0.59 eV, as in HSE06. The band gap in HSE06 is 0.45 eV, and without phonons nothing is absorbed between the two.", "The transition across r²SCAN+rVV10's least direct gap, at Γ, is allowed: its Kane energy 2|p|²/m is 4.62 eV, as a mean over polarisations (0.00 across c and 14 along c).", "Some polarisation reaches 1 per μm at 0.65 eV, and at 1.31 eV all of them do, a spread of 0.66 eV. By axis, it is first reached at 1.31 eV across c and 0.65 eV along c.", "Up to 8 eV, the mean ε₂, smoothed by 0.1 eV, has a peak of 24 at 2.6 eV.", "Light of 589 nm lies above the direct gap, so the index there is the real part of a complex one, which we haven't tested and which can change fast with the wavelength. The mean index doesn't rise from 656 nm to 486, where it is 5.27 and 4.57, so it has no Abbe number.", "Sunlight (AM1.5G) offers 66.8 mA/cm² above the band gap of 0.45 eV, of which a film 500 nm thick on a mirror, with no reflection at its front, absorbs 54.0 by direct transitions. With only the radiative loss of a perfect absorber with that gap, a film's efficiency would be 9.6%.", "Spin–orbit coupling, which is left out, narrows the least direct gap by 0.35 eV, and may move the onsets by as much. A solar cell's efficiency could be far from this one.", "Spin–orbit coupling may invert these bands, which would make this spectrum's edge false.", "The onsets share the error of HSE06's gap. In our tests on 27 semiconductors to which it gave under 1 eV, HSE06 missed the measured gap by 0.2 eV on average.", "The remaining notes are on the crystal's structure and ground state.", "The crystal lies 95 meV per atom above another structure of this formula, one from the Materials Project in space group P-3m1."]}, "run_times": {"this_property": ["HSE06 single point with band energies (5 atoms, 147 k-points, bands at 7 k-points): 14 s on 16 vCPUs (AMD EPYC).", "r²SCAN+rVV10 single point with independent-particle optics (5 atoms, 243 k-points, 63 bands, k·p interpolation between the k-points): 35 s on 4 vCPUs (AMD EPYC).", "r²SCAN+rVV10 single point with independent-particle optics (5 atoms, 243 k-points, 1 k-point for the optics, 14 empty bands): 13 s on 4 vCPUs (AMD EPYC).", "Together these used 6.9 vCPU-minutes."]}}